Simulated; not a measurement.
{"formula": "PtGeO4", "space_group": "C2/m", "property": "electric field gradients and quadrupole couplings", "method": {"name": "r²SCAN+rVV10", "program": "dft", "known_error": "In our tests on 74 crystals, 83 quadrupole couplings of various elements lay typically 10% from the measured ones, and within 25% four times in five, though small ones can be far off."}, "notes": ["The gradients are for atoms at rest. Vzz is the tensor's principal value of largest size. A coupling is the size of eQVzz/h, for the isotope's tabulated quadrupole moment Q (Stone, IAEA, INDC(NDS)-0833, 2021). A site's number counts its element's sites in the structure's order.", "Spin–orbit coupling is left out, which can move the gradients at and beside Pt. In our tests it moved some heavy elements' by next to nothing, and Bi's in Bi₂Se₃ by over half.", "The remaining notes are on the crystal's structure and ground state.", "In our tests on compounds of Rh, Ir, Pd, Pt or Au with oxygen or a halogen, the gap in r²SCAN+rVV10 was typically 30 to 50% narrower than HSE06's, which may itself be too wide."], "values": {"sites": {"Pt": {"Vzz_1e21_V_per_m2": null}, "Ge": {"Vzz_1e21_V_per_m2": 7.22, "asymmetry": 0.32, "isotope": "73Ge", "quadrupole_coupling_size_MHz": 34.2, "highest_NQR_line_MHz": 5.65}, "O1": {"Vzz_1e21_V_per_m2": -9.91, "asymmetry": 0.44, "Vzz_axis": "at 55° to its shortest bond (to Ge)", "isotope": "17O", "quadrupole_coupling_size_MHz": 6.13, "highest_NQR_line_MHz": 1.78}, "O2": {"Vzz_1e21_V_per_m2": -8.98, "asymmetry": 0.08, "Vzz_axis": "at 44° to its shortest bond (to Ge)", "isotope": "17O", "quadrupole_coupling_size_MHz": 5.56, "highest_NQR_line_MHz": 1.67}}}, "structure": {"cell": {"a": 10.161, "b": 2.978, "c": 5.186, "beta": 121.25}, "sites": [["Pt", "2a", 0, 0, 0], ["Ge", "2d", 0, 0.5, 0.5], ["O", "4i", 0.1098, 0, 0.4546], ["O", "4i", 0.3899, 0, 0.0705]], "relaxed_in": "r²SCAN+rVV10", "starting_structure": "a calculated one from the Alexandria database"}, "ground_state": {"method": "r²SCAN+rVV10", "program": "dft", "energy_above_hull_meV_per_atom": 119, "magnetic_order": "none"}, "notes_on_the_results": {"notes": ["In 10²¹ V/m², Vzz comes out as −4.07 (asymmetry 0.11) at Pt. That isn't given as a value, since it's what is left of large parts that cancel, on which our codes have disagreed.", "By Löwdin's projections, O1's p orbital along the axis of Vzz holds 1.79 electrons, and the two across it 1.56 each on average; O2's p orbital along the axis of Vzz holds 1.76 electrons, and the two across it 1.55 each on average. These counts move charge from anions to cations, so they compare only between sites with like neighbours, and to about 0.03 electron. In our tests such counts followed large changes of a gradient, but not always those of about 10%."]}, "run_times": {"this_property": ["r²SCAN+rVV10 single point with electric field gradients (6 atoms, 560 k-points): 8 s on 4 vCPUs (AMD EPYC).", "r²SCAN+rVV10 single point (6 atoms, 560 k-points): 9 s on 4 vCPUs (AMD EPYC).", "Together these used 68 vCPU-seconds."]}}